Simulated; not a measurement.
{"formula": "GaNb4Te4Se4", "space_group": "F-43m", "property": "Bader charges", "method": {"name": "r²SCAN+rVV10, with Bader's analysis of the density", "program": "our DFT code", "known_error": "In our tests on over 100 crystals, our DFT code's and VASP's mean charges of an element differed by 0.01 e in the median, and by about 0.3 e at most, in perchlorates, where our DFT code's match a calculation with all the electrons."}, "notes": ["Sites are numbered by element in the order of the structure's list, and are given only where an element's atoms differ by 0.05 e or more.", "A range is over the atoms of one site, which the magnetic order or its distortion makes unlike.", "A Bader charge is not an oxidation state: in a salt it's usually smaller, and in an alloy it also counts how the atoms share the space.", "Our own script averages the atoms' charges, and gives any maximum of the density on a bond between two like atoms of a non-metal or metalloid to those atoms.", "The values leave out spin–orbit coupling.", "The remaining notes are on the crystal's structure and ground state.", "r²SCAN+rVV10 can choose the wrong magnetic order, or give one to a crystal that really has none."], "caution": "The crystal's structure or ground state is in some doubt; see the notes after the results.", "values": {"mean_charges_e": {"Ga": 0.68, "Nb": 1.31, "Te": -0.66, "Se": -0.83}, "charges_of_unlike_sites_e": {"Nb": {"from": 1.26, "to": 1.37}}, "mean_basin_volumes_Å3": {"Ga": 17.4, "Nb": 14.9, "Te": 33.5, "Se": 29.5}}, "structure": {"cell": {"a": 10.959}, "sites": [["Ga", "4a", 0, 0, 0], ["Nb", "16e", 0.4024, 0.4024, 0.4024], ["Te", "16e", 0.1356, 0.1356, 0.1356], ["Se", "16e", 0.6303, 0.6303, 0.6303]], "relaxed_in": "r²SCAN+rVV10", "starting_structure": "a calculated one, made by putting other elements into a structure from the Materials Project or the Crystallography Open Database and relaxing it with the learned potential PET-OMat"}, "ground_state": {"method": "r²SCAN+rVV10", "program": "our DFT code", "energy_above_hull_meV_per_atom": 0, "magnetic_order": "ferromagnetic", "kind_of_order_is_decided_in_this_method": false}, "notes_on_the_results": {"notes": ["The remaining notes are on the crystal's structure and ground state.", "The magnetic order is undecided, since the lowest states are too close to rank with confidence.", "A distortion to a lower symmetry strains the crystal by up to 1.2% and shifts atoms by up to 0.09 Å, which is averaged out in the structure that is given.", "In r²SCAN+rVV10, a gap as narrow as this crystal's is often half the real one, or less."]}, "run_times": {"this_property": ["Our DFT code, r²SCAN+rVV10 single point with Bader charges (13 atoms, 5×5×5 k-mesh, spin-polarised): 78 s on 16 vCPUs (AMD EPYC)."]}}